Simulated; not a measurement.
{"material": "amorphous Si₇₂Al₂₈ oxide", "family": "silicate glasses and oxynitrides", "design": {"base": "Si", "second": "Al", "second_percent": 28, "third": null, "third_percent": 0, "fourth": null, "fourth_percent": 0, "nitrogen": 0}, "nominal_atomic_percent": {"Al": 9.79, "O": 65.03, "Si": 25.17}, "method": "The learned potential PET-MAD-S 1.6 cooled 6 melts of about 102 atoms (starting temperature 4100 to 4500 K) at 90 to 99 K/ps, with its pressure corrected to DFT's, to 45% of their starting temperature, and then to 300 K in a few ps. r²SCAN+rVV10 then relaxed each glass's atoms and volume at 0 K. Springs kept the hot anions from pairing. So fast a quench leaves more disorder than a real glass has, and the composition may really crystallise or unmix. VASP then calculated the cells in r²SCAN+rVV10 at one k-point, without spin. A cell counts as relaxed if no force is over 0.15 eV/Å. A learned potential proposes how the ions follow a strain or a field, and directions in which it slides are pinned. That can leave one cell's modulus a fifth too high. The moduli are Voigt's averages, an upper bound. Neighbours are counted within 1.32 times the cation's usual distance to its three nearest anions, and their means are over the cations. The mean bond length averages each kind of bond's median. The formation energy is from the elements' crystals and molecules, whose runs had their own cutoff and k-meshes, with no correction. The electrons' responses are plain r²SCAN's. The spectrum is of independent electrons on a finer mesh, with the empty bands raised by HSE06's shift. Tauc's line is fitted where α is 30,000 to 200,000 per cm, and no gap is given where it ends well below the cells' lowest transitions. The index is at 633 nm, from ε∞ in a finite field, with that spectrum's dispersion.", "check_against_measurements": {"summary": "Against measurements on dense films and bulk glasses of oxides and oxynitrides, this method's mean error, and its root-mean-square error in a change, were: density 1% low and 5% (45 cases); Young's modulus 18% low and 21% (29 cases); index 1% high and 3% (34 cases); dielectric constant κ 3% low and 37% (76 cases); Tauc gap 13% low and 23% (31 cases, and 1 with no value). Over amorphous materials of all sorts, they were 1% high and 2% for 50 bond lengths, and 1% high and 13% for 53 coordination numbers. No formation energy or thermal conductivity was compared.", "properties": {"density": {"bar": "met", "least_change_taken_as_resolved": "12%"}, "Young's modulus": {"bar": "missed, with an error in a change of 21% (23% among films), against a bar of 11% and 64% for predicting no change", "least_change_taken_as_resolved": "26%"}, "refractive index": {"bar": "missed, with an error in a change of 4.1% among films, against a bar of 3.5% and 19% for predicting no change", "least_change_taken_as_resolved": "7%"}, "dielectric constant κ": {"bar": "missed, with an error in a change of 37% (45% among films), against a bar of 15% and 90% for predicting no change", "least_change_taken_as_resolved": "57%"}, "Tauc gap": {"bar": "missed, with an error in a change of 23%, against a bar of 9% and 39% for predicting no change", "least_change_taken_as_resolved": "26%"}, "mean bond length": {"bar": "missed, with an error in a change of 2.7% among films, against a bar of 2% and 22% for predicting no change", "least_change_taken_as_resolved": "4%"}, "mean coordination number": {"bar": "missed, with an error in a change of 13% (15% among films), against a bar of 10% and 69% for predicting no change", "least_change_taken_as_resolved": "17%"}}}, "density_g_per_cm3": {"mean": 2.383, "standard_error": 0.028, "cells": 6}, "youngs_modulus_gpa": {"mean": 74.742, "standard_error": 2.628, "cells": 6}, "refractive_index": {"mean": 1.507, "standard_error": 0.006, "cells": 4}, "static_dielectric_constant": {"mean": 4.582, "standard_error": 0.094, "cells": 4}, "tauc_gap_ev": {"mean": 6.621, "standard_error": 0.118, "cells": 4}, "mean_coordination": {"mean": 4.028, "standard_error": 0.024, "cells": 6}, "mean_bond_length_angstrom": {"mean": 1.659, "standard_error": 0.003, "cells": 6}, "formation_energy_ev_per_atom": {"mean": -2.996, "standard_error": 0.006, "cells": 6}, "reuss_lower_bound_on_youngs_modulus_gpa": 68.417, "neighbours": {"Al": {"O": {"number": 4.117, "median_distance_angstrom": 1.759}}, "O": {"Al": {"number": 0.624, "median_distance_angstrom": 1.759}, "Si": {"number": 1.543, "median_distance_angstrom": 1.618}}, "Si": {"O": {"number": 3.993, "median_distance_angstrom": 1.618}}}, "spectrum": {"note": "Near and below the gap it includes the defect states that so fast a quench leaves.", "photon_energy_ev": [5.6, 6.1, 6.6, 7.1, 7.6, 8.1, 8.6, 9.1, 9.6], "epsilon_2": [0.0, 0.004, 0.026, 0.058, 0.137, 0.229, 0.395, 0.581, 0.767]}, "notes_on_the_results": {"remarks": ["HSE06's highest filled and lowest empty levels at Γ, which may be a defect's, lie 5.88, 5.99, 6.23, 5.46 eV apart in the cells. It puts the six levels on each side of the gap 1.15 eV further apart, on average, than r²SCAN does.", "Tauc's line is fitted to the cells' mean r²SCAN spectrum of independent electrons, raised by that much, where α is 30,000 to 200,000 cm⁻¹. α first reaches 10,000 cm⁻¹ at 7.00 eV and 100,000 cm⁻¹ at 8.65 eV.", "The cells' own indices are 1.513, 1.495, 1.501, 1.520, and those cells' mean density is 2.384 g/cm³."]}, "run_times": ["melt and quench on the learned potential PET-MAD-S 1.6, 6 runs (100 to 103 atoms): 3,475 to 5,399 s each on 4 vCPUs (Intel Xeon).", "r²SCAN+rVV10 relaxation in VASP, 6 runs (100 to 103 atoms): 189 to 443 s each on 16 vCPUs (AMD EPYC, Intel Xeon).", "r²SCAN response to a field in VASP, 4 runs (100 to 103 atoms): 688 to 1,279 s each on 16 vCPUs (AMD EPYC, Intel Xeon).", "r²SCAN response to a field in VASP (again, by damped steps, as the Born charges had missed their sum rule), 2 runs (100 to 103 atoms): 985 to 1,087 s each on 16 vCPUs (Intel Xeon).", "r²SCAN+rVV10 force constants in VASP, 4 runs (100 to 103 atoms): 359 to 491 s each on 16 vCPUs (Intel Xeon).", "r²SCAN+rVV10 elastic constants in VASP, 6 runs (100 to 103 atoms): 582 to 829 s each on 16 vCPUs (AMD EPYC, Intel Xeon).", "HSE06 levels in VASP, 4 runs (100 to 103 atoms): 112 to 177 s each on 16 vCPUs (AMD EPYC, Intel Xeon).", "r²SCAN optical spectrum in VASP, 4 runs (100 to 103 atoms): 331 to 658 s each on 16 vCPUs (AMD EPYC, Intel Xeon)."]}